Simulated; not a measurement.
{"formula": "La4Si7", "space_group": "C2/m", "property": "vacancy", "of": {"defect": "La vacancy", "site": ["La", "8j", 0.139, 0.2461, 0.3702], "charge": 0}, "method": {"name": "r²SCAN supercell, relaxed in a fixed cell", "program": "dft", "known_error": "In 25 pure metals the vacancy's energy was 0.3 eV from the measured one on average and up to 1.1 eV off; no alloy or metallic compound was checked, and of magnetic compounds only two oxides, whose O vacancies were 0.3 and 0.9 eV too high."}, "notes": ["It is in a supercell of 88 atoms that repeats every 12.1 Å.", "Its cell was run without spin, so no moment was looked for.", "In the compound the chemical potential of La is at most its element's, and wherever it is lower, the vacancy costs less by as much.", "An element's sites are numbered in the order in which the structure lists them."], "structure": {"cell": {"a": 8.727, "b": 8.434, "c": 13.946, "beta": 91.57}, "sites": [["La", "4i", 0.1298, 0, 0.1252], ["La", "4i", 0.3706, 0, 0.8751], ["La", "8j", 0.139, 0.2461, 0.3702], ["Si", "4i", 0.113, 0, 0.7114], ["Si", "4i", 0.1241, 0, 0.5424], ["Si", "4i", 0.3877, 0, 0.2991], ["Si", "8j", 0.118, 0.2555, 0.7912], ["Si", "8j", 0.1232, 0.2488, 0.9603]], "relaxed_in": "r²SCAN", "starting_structure": "a guess, made by putting other elements into another crystal's structure, and relaxing or resizing it with learned potentials"}, "values": {"formation_energy_with_its_atom_put_in_its_element_eV": 3.48, "the_same_with_no_atom_moved_eV": 3.59, "element_as": "double hcp La (space group P6_3/mmc)", "change_of_net_moment_muB": null}, "ground_state": {"method": "r²SCAN", "program": "dft", "energy_above_hull_meV_per_atom": 21, "magnetic_order": "none"}, "notes_on_the_results": {"notes": ["Of the sites that DFT relaxed, the cheapest is La3. The energy with no atom moved is rough, since it adds the gain by relaxing as found on the relaxation's coarser k-points.", "Relaxing moves the nearest atoms: 9 Si by between 0.08 Å inwards and 0.06 Å outwards.", "The final run's finer k-points raised the vacancy's energy by 0.10 eV, which is included. A learned potential (PET-OMat) gave DFT its first guesses, and found no other low minimum by pushing the atoms around this vacancy. Also relaxed: La2, 0.47 eV higher (its largest move is Si's 0.10 Å); La1, 0.49 eV higher (its largest move is Si's 0.09 Å). That comparison is only on the relaxation's coarser k-points.", "The remaining notes are on the crystal's structure and ground state.", "Another structure of this formula, one built by analogy with a form of La₄Ge₇, in space group C222_1, lies 19 meV per atom below the crystal."]}, "run_times": {"this_property": ["The learned potential PET-OMat, relaxations of a supercell with a vacancy (87 atoms, 3 defect positions): 47 s on 16 vCPUs (AMD EPYC).", "r²SCAN relaxation in a fixed cell, 4 runs (8 k-points, 4 steps): from 42 s (87 atoms) to 58 s (88 atoms) on 16 vCPUs (AMD EPYC), summing to 3.4 min.", "r²SCAN single point, 4 runs: from 30 s to 39 s (both of those: 87 atoms, 8 k-points) on 16 vCPUs (AMD EPYC), summing to 2.4 min.", "r²SCAN single point (22 atoms, 32 k-points): 10 s on 4 vCPUs (AMD EPYC).", "r²SCAN single point (87 atoms, 96 k-points): 4.0 min on 32 vCPUs (Intel Xeon).", "Together these used 3.9 vCPU-hours.", "Its runs, timed or not, include those on the perfect crystal, but not any shared ones behind its element's energy."]}}